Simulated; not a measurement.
{"formula": "LaAg2Zn2", "space_group": "I4/mmm", "property": "electric field gradients and quadrupole couplings", "method": {"name": "r²SCAN", "program": "dft", "known_error": "In our tests on 74 crystals, 83 quadrupole couplings of various elements lay typically 10% from the measured ones, and within 25% four times in five, though small ones can be far off."}, "notes": ["The gradients are for atoms at rest. Vzz is the tensor's principal value of largest size. A coupling is the size of eQVzz/h, for the isotope's tabulated quadrupole moment Q (Stone, IAEA, INDC(NDS)-0833, 2021)."], "caution": "Some of these results are doubtful; see the notes after them.", "structure": {"cell": {"a": 4.415, "c": 10.871}, "sites": [["La", "2a", 0, 0, 0], ["Ag", "4e", 0, 0, 0.3758], ["Zn", "4d", 0, 0.5, 0.25]], "relaxed_in": "r²SCAN", "starting_structure": "a calculated one from the Alexandria database"}, "values": {"sites": {"La": {"Vzz_1e21_V_per_m2": 4.83, "asymmetry": 0.0, "Vzz_axis": "along c", "isotope": "139La", "quadrupole_coupling_size_MHz": 24.0, "highest_NQR_line_MHz": 5.15}, "Ag": {"Vzz_1e21_V_per_m2": -2.25, "asymmetry": 0.0}, "Zn": {"Vzz_1e21_V_per_m2": -1.09, "asymmetry": 0.0, "isotope": "67Zn", "quadrupole_coupling_size_MHz": 3.22, "highest_NQR_line_MHz": 0.966}}}, "ground_state": {"method": "r²SCAN", "program": "dft", "energy_above_hull_meV_per_atom": 81, "magnetic_order": "none"}, "notes_on_the_results": {"notes": ["At Ag and Zn, a coarser mesh of k-points may change the gradient by up to a quarter, or by 0.04 × 10²¹ V/m² where it is small."]}, "run_times": {"this_property": ["r²SCAN single point with electric field gradients, 2 runs (5 atoms): 14 s (1,728 k-points) and 30 s (4,000 k-points) on 4 vCPUs (Intel Xeon)."]}}